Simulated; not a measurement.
{"formula": "GaAlN2", "space_group": "P3m1", "property": "phonon spectrum", "method": {"name": "harmonic phonons by finite displacements in r²SCAN", "program": "The DFT code for the forces and phonopy 4.13 for the interpolation, with our own scripts for the force constants and sums", "known_error": "In our tests of r²SCAN on insulators without moments, the highest optical frequency at Γ, without any longitudinal shift, was typically 1.3% from the measured one (91 crystals) and the entropy at 298 K 1.2% (62), with nine in ten within about 6 and 4%, but one soft polar mode was 30% too low."}, "notes": ["The force constants are from frozen waves at 13 distinct wavevectors, on a superlattice that is at least 12 Å across.", "The LO–TO splitting is from Born charges and ε∞ found by perturbation theory with r²SCAN.", "The optical frequencies at Γ are without the shift of the longitudinal modes.", "The sums over the modes are given whether or not the crystal survives to each temperature, and leave out anharmonicity and thermal expansion.", "An instability between the calculated wavevectors could be missed, as could a weak one to a uniform strain.", "The Debye temperature is that of a Debye spectrum with the same mean frequency, and can lie far from the usual one, which rests on the sound waves.", "The dispersion's lines are in the reciprocal axes of the conventional cell, and run from Γ up to the wave that doubles the primitive cell. A point with * is interpolated, which is least sure for the lowest branches, and can make a real mode imaginary. At ζ = 0 the longitudinal modes have their shift for that direction.", "The remaining notes are on the crystal's structure and ground state.", "The gap in r²SCAN is typically 20 to 30% too narrow, by our tests."], "values": {"has_imaginary_modes": false, "highest_frequency_cm-1": 836, "optical_frequencies_at_gamma_cm-1": [191, 191, 425, 576, 576, 605, 647, 647, 720], "highest_longitudinal_frequency_at_gamma_cm-1": 836, "frequencies_at_zone_boundary_cm-1": {"A": [114, 114, 167, 167, 240, 351, 574, 574, 647, 647, 740, 822], "M": [158, 207, 299, 304, 378, 507, 606, 613, 649, 669, 707, 727], "L": [179, 185, 232, 299, 414, 533, 610, 610, 646, 673, 710, 720]}, "dispersion_cm-1": {"(ζ, 0, 0)": {"ζ = 0": [0, 0, 0, 191, 192, 425, 576, 604, 605, 647, 720, 832], "ζ = 1/8*": [72, 72, 131, 210, 248, 417, 582, 601, 628, 648, 716, 824], "ζ = 1/4": [124, 138, 226, 253, 354, 405, 594, 600, 648, 662, 706, 800], "ζ = 3/8*": [151, 188, 284, 288, 380, 465, 603, 606, 648, 670, 702, 762], "ζ = 1/2": [158, 207, 299, 304, 378, 507, 606, 613, 649, 669, 707, 727]}, "(ζ, ζ, 0)": {"ζ = 0": [0, 0, 0, 191, 192, 425, 576, 604, 605, 647, 720, 832], "ζ = 1/6*": [155, 160, 236, 291, 364, 405, 601, 611, 655, 661, 703, 785], "ζ = 1/4": [203, 211, 279, 367, 373, 457, 609, 643, 656, 673, 691, 738], "ζ = 1/3*": [217, 236, 283, 368, 414, 462, 614, 646, 673, 681, 685, 714], "ζ = 1/2": [158, 207, 299, 304, 378, 507, 606, 613, 649, 669, 707, 727]}, "(0, 0, ζ)": {"ζ = 0": [0, 0, 0, 191, 191, 437, 576, 576, 647, 647, 715, 836], "ζ = 1/8*": [38, 38, 76, 189, 189, 429, 575, 575, 647, 647, 718, 834], "ζ = 1/4": [73, 73, 148, 183, 183, 405, 575, 575, 647, 647, 727, 829], "ζ = 3/8*": [102, 102, 173, 173, 209, 372, 574, 574, 647, 647, 736, 824], "ζ = 1/2": [114, 114, 167, 167, 240, 351, 574, 574, 647, 647, 740, 822]}}, "density_of_states": {"bin_width_cm-1": 50, "percent_of_modes": [0, 1, 3, 11, 9, 6, 3, 8, 4, 3, 1, 6, 17, 12, 11, 3, 2]}, "mean_frequency_cm-1": 475, "mean_frequency_by_element_cm-1": {"Ga": 247, "Al": 429, "N": 612}, "debye_temperature_of_the_mean_frequency_K": 911, "widest_gap_cm-1": 41, "branch_groups": [{"branches": 6, "range_cm-1": [0, 533], "kinetic_energy_percent": {"Ga": 47, "Al": 38, "N": 15}}, {"branches": 6, "range_cm-1": [574, 836], "kinetic_energy_percent": {"N": 85, "Al": 12}}], "zero_point_energy_meV_per_atom": 88.3, "vibrational_free_energy_meV_per_atom": {"50 K": 88, "100 K": 88, "200 K": 83, "298 K": 72, "600 K": 9, "1000 K": -127}, "vibrational_entropy_J_per_K_mol_atoms": {"50 K": 0.3, "100 K": 2.1, "200 K": 7.4, "298 K": 12.9, "600 K": 26.6, "1000 K": 38.4}, "isochoric_heat_capacity_J_per_K_mol_atoms": {"50 K": 1.1, "100 K": 4.6, "200 K": 11.3, "298 K": 16.2, "600 K": 22.1, "1000 K": 23.8}, "isochoric_specific_heat_at_298_K_J_per_g_K": 0.519, "mean_on_site_force_constant_N_per_m": {"Ga": 318, "Al": 335, "N": 327}, "rms_displacement_along_one_axis_at_298_K_Å": {"Ga": 0.056, "Al": 0.057, "N": 0.06}, "rms_displacement_along_one_axis_at_0_K_Å": {"Ga": 0.034, "Al": 0.042, "N": 0.048}, "rms_displacement_by_axis_at_298_K_Å": {"Ga": {"c": 0.057, "perpendicular to c": 0.056}, "Al": {"c": 0.058, "perpendicular to c": 0.056}, "N": {"c": 0.06, "perpendicular to c": 0.06}}}, "structure": {"cell": {"a": 3.143, "c": 5.093}, "sites": [["Ga", "1a", 0, 0, 0], ["Al", "1b", "1/3", "2/3", 0.498], ["N", "1a", 0, 0, 0.3851], ["N", "1b", "1/3", "2/3", 0.8698]], "relaxed_in": "r²SCAN", "starting_structure": "a calculated one from the Materials Project"}, "ground_state": {"method": "r²SCAN", "program": "dft", "energy_above_hull_meV_per_atom": 8, "magnetic_order": "none"}, "notes_on_the_results": {"notes": ["The zone's boundary is listed only where a wave doubles the cell. The softest mode there has 86% of its kinetic energy on Ga and 14% on N, and moves the atoms mostly perpendicular to c. Ga moves furthest."]}, "run_times": {"this_property": ["r²SCAN single point, 29 runs: from 6 s (4 atoms, 576 k-points) to 19 s (8 atoms, 288 k-points) on 4 vCPUs (AMD EPYC), summing to 6.6 min.", "r²SCAN single point, 70 runs (16 atoms, 144 k-points): 6 to 13 s each on 16 vCPUs (AMD EPYC), summing to 10 min.", "r²SCAN DFPT permittivity and Born charges with their ground state (4 atoms, 243 k-points, further k-points of its own for the field's response): 9 s on 4 vCPUs (Intel Xeon 6975P-C).", "phonopy, phonon spectrum and thermal properties from given force constants (4 atoms): 2 s on 4 vCPUs (AMD EPYC).", "phonopy, phonon density of states from given force constants (4 atoms): 2 s on 4 vCPUs (AMD EPYC).", "phonopy, phonon dispersion from given force constants (4 atoms): 2 s on 4 vCPUs (AMD EPYC).", "Together these used 3.2 vCPU-hours."]}}